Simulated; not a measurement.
{"material": "Be on 3C-SiC(001)", "family": "contacts to silicon carbide", "design": {"semiconductor": "3C-SiC", "face": "(001)", "contact": "Be"}, "name": "Be on 3C-SiC(001)", "semiconductor": "3C-SiC", "semiconductor_face": "(001)", "contact": "Be", "contact_structure": "hcp", "contact_space_group": "P6_3/mmc", "spin": "none, so any magnetic order is left out", "terminating_element": null, "segregated_element": null, "method": "Periodic cells of alternating semiconductor and contact, each with two interfaces and its own orientation of the contact, which takes the strain. The learned potential PET-MAD chose each cell's endings and arrangement. Our DFT code then relaxed all but the semiconductor's middle in r²SCAN (PAW, 480 eV). A barrier joins r²SCAN's Fermi level to the bulk's HSE06 band edges through the electrostatic potential in that middle, with spin–orbit coupling in the valence edge. It and the interface energy are means of the cell's two interfaces. The interface energy is against the bulk semiconductor and the strained contact, whose strain energy is the learned potential's, at the chemical potentials given, which are in the middle of any range that is left free, and against the pure element for any added atoms. That with no reservoir has each cell at the potentials that favour it least, of those that the two crystals allow. A relaxation has settled once its forces are under 0.12 eV/Å and the next step promises under 0.03 eV, or once they are under 0.35 eV/Å and two steps have gained under 0.03 eV.", "check_against_measurements": {"summary": "This method failed its comparison with measurements on such contacts. Against 8 published barriers of cleanly laid or reacted contacts on bare 6H-SiC, it was 0.39 eV off (root mean square), and 0.18 eV too high on average. Seven more, on oxygen-covered 3C-SiC, were 0.71 eV too low. Over all 15, the difference between two contacts was 0.51 eV off, which is worse than the 0.41 eV of predicting none, and had the right sign in only 12 of 23 pairs that differ by 0.2 eV or more. Most compounds, and interface energies, are unchecked. The calculated gaps are 0.11 to 0.14 eV under the measured ones in Hara's thesis (Kyoto University). So these values are this method's, and aren't known to be a real contact's.", "properties": {}}, "notes": ["every interface is clean and at 0 K; the search lets the outer 3 to 4 Å of each crystal mix, which for a reactive metal can take up most or all of the contact, as that may be only 11 Å thick", "the search is short and can miss the lowest arrangement, and the barriers have no image lowering or band bending", "the k-mesh is shifted to leave out the zone's centre, so states at a band's very edge aren't sampled; a negative barrier means that the Fermi level lies in the band, and its size is rough", "VASP supplied the band edges' small steps from the k-mesh to the true extrema, and the spin–orbit shift"], "caution": "Some of these results are doubtful; see the notes after them.", "electron_barrier_eV": 0.01, "hole_barrier_eV": 2.21, "hse06_band_gap_eV": 2.22, "interface_energy_J_per_m2": 2.01, "interface_energy_with_no_reservoir_J_per_m2": 2.33, "values_are": "means over the cells", "cells_without_a_result": 0, "barrier_standard_error_eV": 0.19, "barrier_standard_error_is": "from the 0.27 eV by which such a contact's cells usually scatter", "chemical_potentials_against_the_elements_eV": {"Si": -0.36, "C": -0.36, "Be": 0.0}, "cells": [{"contact_face": "(0001)", "contact_strains_percent": [1.8, -2.1], "area_angstrom2": 66.3, "formula": "C71Be115Si63", "electron_barrier_eV": 0.01, "hole_barrier_eV": 2.22, "interface_energy_J_per_m2": 1.93, "rough_electron_barriers_at_the_semiconductors_upper_and_lower_faces_from_the_field_in_its_middle_eV": [0.08, -0.06], "k_mesh": [4, 4, 1], "largest_force_eV_per_angstrom": 0.037, "relaxation_settled": true, "thickest_mixed_layer_angstrom": 1.1, "contact_atoms": 115, "contact_atoms_over_3.6_angstrom_from_the_semiconductors": 59, "structure_from_the_learned_potential": {"lattice_angstrom": [[3.079, 6.157, 0.0], [-9.236, 3.079, 0.0], [-0.651, -0.157, 34.648]], "species": ["Be", "Be", "Be", "Be", "Be", "Be", "Be", "Be", "Be", "Be", "Be", "Be", "Be", "Be", "Be", "C", "Be", "Be", "Be", "Be", "Be", "Be", "Be", "Be", "Be", "Be", "Be", "Be", "Be", "C", "C", "C", "C", "C", "C", "C", "Si", "Si", "Si", "Si", "Si", "Si", "Si", "C", "C", "C", "C", "C", "C", "C", "Si", "Si", "Si", "Si", "Si", "Si", "Si", "C", "C", "C", "C", "C", "C", "C", "Si", "Si", "Si", "Si", "Si", "Si", "Si", "C", "C", "C", "C", "C", "C", "C", "Si", "Si", "Si", "Si", "Si", "Si", "Si", "C", "C", "C", "C", "C", "C", "C", "Si", "Si", "Si", "Si", "Si", "Si", "Si", "C", "C", "C", "C", "C", "C", "C", "Si", "Si", "Si", "Si", "Si", "Si", "Si", "C", "C", "C", "C", "C", "C", "C", "Si", "Si", "Si", "Si", "Si", "Si", "Si", "C", "C", "C", "C", "C", "C", "C", "Si", "Si", "Si", "Si", "Si", "Si", "Si", "C", "C", "C", "C", "C", "C", "C", "Si", "Si", "Si", "Si", "Si", "Si", "Si", "C", "C", "C", "C", "C", "C", "C", "Be", "Be", "Be", "Be", "Be", "Be", "Be", "Be", "Be", "Be", "Be", "Be", "Be", "Be", "Be", "Be", "Be", "Be", "Be", "Be", "Be", "Be", "Be", "Be", "Be", "Be", "Be", "Be", "Be", "Be", "Be", "Be", "Be", "Be", "Be", "Be", "Be", "Be", "Be", "Be", "Be", "Be", "Be", "Be", "Be", "Be", "Be", "Be", "Be", "Be", "Be", "Be", "Be", "Be", "Be", "Be", "Be", "Be", "Be", "Be", "Be", "Be", "Be", "Be", "Be", "Be", "Be", "Be", "Be", "Be", "Be", "Be", "Be", "Be", "Be", "Be", "Be", "Be", "Be", "Be", "Be", "Be", "Be", "Be", "Be", "Be", "Be"], "cartesian_positions_angstrom": [[-3.065, 3.324, -12.51], [-5.349, 3.074, -12.469], [-0.8, 3.459, -12.468], [-1.888, 1.446, -12.352], [-2.03, 5.366, -12.369], [-4.259, 5.163, -12.371], [1.464, 3.651, -12.339], [-7.607, 2.907, -12.32], [0.203, 5.438, -12.328], [-5.515, 7.033, -12.31], [-0.967, 7.422, -12.312], [2.434, 5.723, -12.288], [-6.489, 4.876, -12.195], [0.324, 1.644, -12.172], [-3.231, 7.37, -12.172], [-3.085, 4.514, -11.229], [0.081, 3.111, -10.486], [-6.249, 3.151, -10.458], [-3.022, 2.898, -10.458], [-6.2, 6.104, -10.432], [-3.127, 6.067, -10.425], [0.015, 6.41, -10.418], [1.563, 4.728, -10.246], [-4.638, 7.715, -10.238], [-1.576, 4.624, -10.218], [-7.817, 4.569, -10.196], [-1.722, 7.692, -10.2], [-4.558, 4.575, -10.181], [-1.226, 1.468, -10.154], [1.541, 3.12, -9.36], [-1.475, 3.056, -9.344], [-4.652, 6.157, -9.318], [-4.647, 3.049, -9.323], [-1.549, 6.169, -9.31], [-7.624, 3.065, -9.298], [1.462, 6.172, -9.289], [-9.232, 3.082, -8.285], [-3.073, 3.076, -8.161], [0.011, 3.079, -8.154], [-6.158, 6.173, -8.147], [-3.087, 6.172, -8.136], [-0.022, 6.161, -8.131], [-6.149, 3.07, -8.131], [0.013, 1.524, -7.117], [-6.163, 7.723, -7.112], [-3.078, 4.616, -7.09], [-6.155, 4.627, -7.08], [-0.008, 4.614, -7.076], [-3.083, 1.552, -7.074], [-3.079, 7.694, -7.057], [-1.524, 1.535, -5.998], [-7.701, 4.616, -5.994], [1.544, 4.626, -5.994], [-4.632, 7.707, -5.989], [-4.621, 4.624, -5.982], [-1.539, 4.611, -5.98], [-4.617, 1.543, -5.971], [-1.539, 3.073, -4.905], [-1.539, 6.155, -4.902], [-7.696, 6.16, -4.91], [1.541, 6.159, -4.907], [-4.619, 3.085, -4.9], [-4.62, 6.164, -4.905], [-7.698, 3.083, -4.903], [0.0, 0.0, -3.81], [0.0, 3.079, -3.81], [-6.157, 3.079, -3.81], [-6.157, 6.157, -3.81], [0.0, 6.157, -3.81], [-3.079, 3.079, -3.81], [-3.079, 6.157, -3.81], [0.0, 1.539, -2.721], [0.0, 4.618, -2.721], [-6.157, 4.618, -2.721], [-6.157, 7.696, -2.721], [-3.079, 1.539, -2.721], [-3.079, 4.618, -2.721], [-3.079, 7.696, -2.721], [-4.618, 7.696, -1.633], [-7.696, 4.618, -1.633], [-4.618, 1.539, -1.633], [-4.618, 4.618, -1.633], [1.539, 4.618, -1.633], [-1.539, 1.539, -1.633], [-1.539, 4.618, -1.633], [-7.696, 3.079, -0.544], [-7.696, 6.157, -0.544], [-4.618, 3.079, -0.544], [-4.618, 6.157, -0.544], [1.539, 6.157, -0.544], [-1.539, 3.079, -0.544], [-1.539, 6.157, -0.544], [-3.079, 6.157, 0.544], [-6.157, 3.079, 0.544], [0.0, 6.157, 0.544], [-3.079, 3.079, 0.544], [-6.157, 6.157, 0.544], [0.0, 0.0, 0.544], [0.0, 3.079, 0.544], [-3.079, 7.696, 1.633], [-6.157, 4.618, 1.633], [-3.079, 1.539, 1.633], [-3.079, 4.618, 1.633], [-6.157, 7.696, 1.633], [0.0, 1.539, 1.633], [0.0, 4.618, 1.633], [-1.539, 4.618, 2.721], [-4.618, 1.539, 2.721], [1.539, 4.618, 2.721], [-1.539, 1.539, 2.721], [-4.618, 4.618, 2.721], [-4.618, 7.696, 2.721], [-7.696, 4.618, 2.721], [-1.539, 6.157, 3.81], [-4.618, 3.079, 3.81], [1.539, 6.157, 3.81], [-1.539, 3.079, 3.81], [-4.618, 6.157, 3.81], [-7.696, 3.079, 3.81], [1.539, 3.079, 3.81], [-0.001, 3.08, 4.895], [0.0, 6.155, 4.9], [-6.157, 6.156, 4.897], [0.001, -0.004, 4.899], [-3.078, 3.077, 4.9], [-3.077, 6.153, 4.894], [-6.157, 3.08, 4.899], [-3.081, 7.691, 5.981], [0.004, 1.542, 5.982], [-3.072, 4.617, 5.992], [-3.078, 1.537, 5.994], [-0.006, 4.615, 5.993], [-6.155, 4.623, 5.994], [-6.158, 7.69, 5.995], [-1.552, 7.682, 7.07], [-1.526, 1.544, 7.071], [1.53, 4.606, 7.076], [-4.607, 4.623, 7.075], [-4.609, 7.684, 7.075], [-7.702, 4.624, 7.075], [-1.54, 4.612, 7.096], [-4.62, 3.072, 8.142], [1.541, 6.154, 8.146], [-7.696, 3.076, 8.15], [-1.563, 6.158, 8.188], [-1.515, 3.065, 8.189], [-4.601, 6.154, 8.194], [1.525, 3.076, 8.195], [-3.082, 3.055, 9.206], [-0.0, 6.165, 9.208], [-6.154, 3.09, 9.21], [-6.156, 9.219, 9.213], [-6.154, 6.154, 9.223], [0.006, 3.073, 9.357], [-3.082, 6.15, 9.357], [-3.074, 7.754, 10.368], [0.004, 4.685, 10.379], [-3.093, 4.532, 10.376], [0.008, 1.476, 10.374], [-3.082, 1.528, 10.43], [-6.151, 4.622, 10.433], [-6.157, 7.699, 10.436], [-1.55, 4.581, 11.172], [-1.507, 1.702, 11.266], [-1.575, 7.525, 11.28], [-4.561, 7.548, 11.283], [1.5, 4.428, 11.294], [-7.724, 4.77, 11.299], [-4.582, 4.814, 11.304], [0.163, 6.102, 11.493], [-3.284, 3.1, 11.487], [-6.068, 3.022, 11.485], [-0.04, 0.065, 11.492], [-6.151, 6.175, 11.494], [-4.926, 6.274, 13.24], [-7.351, 6.082, 13.245], [-4.734, 2.474, 13.264], [-1.347, 0.667, 13.277], [-0.323, 2.776, 13.298], [-2.696, 6.502, 13.302], [-6.029, 4.29, 13.332], [-6.23, 8.112, 13.37], [-3.979, 8.372, 13.376], [-2.44, 2.607, 13.393], [-8.323, 3.987, 13.393], [-3.691, 4.452, 13.401], [-0.525, 6.703, 13.416], [0.717, 4.873, 13.423], [-1.483, 4.659, 13.485], [-0.433, 5.414, 15.194], [-2.486, 1.292, 15.161], [-1.675, 7.259, 15.16], [-3.927, 7.034, 15.123], [-1.457, 3.35, 15.187], [-3.711, 3.142, 15.147], [-5.967, 2.945, 15.137], [-5.153, 8.883, 15.161], [1.827, 5.601, 15.162], [-2.681, 5.215, 15.156], [-4.946, 4.98, 15.138], [-7.22, 4.773, 15.14], [-0.25, 1.493, 15.151], [-6.195, 6.81, 15.119], [0.78, 3.536, 15.133], [0.76, 4.851, 16.953], [-1.296, 0.749, 16.943], [-0.478, 6.704, 16.956], [-2.736, 6.5, 16.942], [-0.263, 2.797, 16.939], [-2.531, 2.597, 16.948], [-4.788, 2.395, 16.93], [-3.965, 8.342, 16.937], [-6.223, 8.137, 16.941], [-1.499, 4.649, 16.955], [-3.759, 4.446, 16.927], [-6.017, 4.24, 16.933], [-8.271, 4.03, 16.953], [-4.991, 6.295, 16.929], [-7.246, 6.084, 16.932], [-0.432, 5.395, 18.741], [-2.488, 1.286, 18.73], [-1.67, 7.243, 18.727], [-3.929, 7.033, 18.741], [-1.456, 3.339, 18.724], [-3.727, 3.135, 18.7], [-5.992, 2.933, 18.718], [-5.168, 8.879, 18.734], [1.82, 5.598, 18.745], [-2.686, 5.193, 18.707], [-4.96, 4.988, 18.705], [-7.213, 4.779, 18.741], [-0.231, 1.486, 18.744], [-6.186, 6.833, 18.723], [0.8, 3.545, 18.726], [0.743, 4.827, 20.534], [-1.296, 0.749, 20.562], [-0.482, 6.688, 20.524], [-2.747, 6.51, 20.536], [-0.247, 2.785, 20.495], [-2.529, 2.584, 20.489], [-4.804, 2.385, 20.493], [-4.005, 8.344, 20.507], [-6.243, 8.137, 20.544], [-1.511, 4.635, 20.512], [-3.752, 4.462, 20.403], [-6.0, 4.249, 20.523], [-8.263, 4.043, 20.564], [-4.976, 6.301, 20.533], [-7.23, 6.091, 20.529]]}, "structure_relaxed_in_r2scan": {"lattice_angstrom": [[3.079, 6.157, 0.0], [-9.236, 3.079, 0.0], [-0.616, -0.163, 34.742]], "species": ["Be", "Be", "Be", "Be", "Be", "Be", "Be", "Be", "Be", "Be", "Be", "Be", "Be", "Be", "Be", "C", "Be", "Be", "Be", "Be", "Be", "Be", "Be", "Be", "Be", "Be", "Be", "Be", "Be", "C", "C", "C", "C", "C", "C", "C", "Si", "Si", "Si", "Si", "Si", "Si", "Si", "C", "C", "C", "C", "C", "C", "C", "Si", "Si", "Si", "Si", "Si", "Si", "Si", "C", "C", "C", "C", "C", "C", "C", "Si", "Si", "Si", "Si", "Si", "Si", "Si", "C", "C", "C", "C", "C", "C", "C", "Si", "Si", "Si", "Si", "Si", "Si", "Si", "C", "C", "C", "C", "C", "C", "C", "Si", "Si", "Si", "Si", "Si", "Si", "Si", "C", "C", "C", "C", "C", "C", "C", "Si", "Si", "Si", "Si", "Si", "Si", "Si", "C", "C", "C", "C", "C", "C", "C", "Si", "Si", "Si", "Si", "Si", "Si", "Si", "C", "C", "C", "C", "C", "C", "C", "Si", "Si", "Si", "Si", "Si", "Si", "Si", "C", "C", "C", "C", "C", "C", "C", "Si", "Si", "Si", "Si", "Si", "Si", "Si", "C", "C", "C", "C", "C", "C", "C", "Be", "Be", "Be", "Be", "Be", "Be", "Be", "Be", "Be", "Be", "Be", "Be", "Be", "Be", "Be", "Be", "Be", "Be", "Be", "Be", "Be", "Be", "Be", "Be", "Be", "Be", "Be", "Be", "Be", "Be", "Be", "Be", "Be", "Be", "Be", "Be", "Be", "Be", "Be", "Be", "Be", "Be", "Be", "Be", "Be", "Be", "Be", "Be", "Be", "Be", "Be", "Be", "Be", "Be", "Be", "Be", "Be", "Be", "Be", "Be", "Be", "Be", "Be", "Be", "Be", "Be", "Be", "Be", "Be", "Be", "Be", "Be", "Be", "Be", "Be", "Be", "Be", "Be", "Be", "Be", "Be", "Be", "Be", "Be", "Be", "Be", "Be"], "cartesian_positions_angstrom": [[-3.078, 3.317, -12.53], [-5.369, 3.072, -12.493], [-0.794, 3.435, -12.478], [-1.914, 1.43, -12.35], [-2.06, 5.37, -12.374], [-4.295, 5.155, -12.361], [1.447, 3.647, -12.376], [-7.637, 2.924, -12.345], [0.187, 5.45, -12.33], [-5.544, 7.045, -12.289], [-0.993, 7.42, -12.305], [2.404, 5.759, -12.332], [-6.506, 4.88, -12.181], [0.31, 1.64, -12.151], [-3.241, 7.418, -12.096], [-3.098, 4.506, -11.218], [0.097, 3.119, -10.47], [-6.265, 3.132, -10.474], [-3.004, 2.879, -10.485], [-6.179, 6.095, -10.412], [-3.144, 6.063, -10.433], [0.048, 6.418, -10.443], [1.606, 4.742, -10.253], [-4.607, 7.693, -10.208], [-1.605, 4.628, -10.197], [-7.814, 4.57, -10.209], [-1.744, 7.677, -10.23], [-4.539, 4.561, -10.152], [-1.207, 1.468, -10.223], [1.554, 3.13, -9.352], [-1.473, 3.063, -9.346], [-4.645, 6.134, -9.284], [-4.639, 3.035, -9.311], [-1.561, 6.158, -9.292], [-7.619, 3.064, -9.283], [1.465, 6.177, -9.291], [-9.228, 3.083, -8.293], [-3.072, 3.071, -8.163], [0.01, 3.082, -8.153], [-6.151, 6.168, -8.132], [-3.082, 6.16, -8.126], [-0.022, 6.156, -8.141], [-6.147, 3.062, -8.129], [0.014, 1.528, -7.113], [-6.159, 7.721, -7.103], [-3.076, 4.606, -7.075], [-6.155, 4.62, -7.07], [-0.006, 4.614, -7.072], [-3.081, 1.545, -7.074], [-3.078, 7.688, -7.05], [-1.525, 1.535, -6.004], [-7.702, 4.613, -5.994], [1.546, 4.626, -5.998], [-4.63, 7.704, -5.988], [-4.62, 4.618, -5.98], [-1.536, 4.609, -5.98], [-4.616, 1.539, -5.975], [-1.538, 3.071, -4.901], [-1.537, 6.153, -4.897], [-7.696, 6.16, -4.907], [1.542, 6.16, -4.904], [-4.619, 3.079, -4.895], [-4.619, 6.16, -4.9], [-7.699, 3.081, -4.898], [0.0, 0.0, -3.81], [0.0, 3.079, -3.81], [-6.157, 3.079, -3.81], [-6.157, 6.157, -3.81], [0.0, 6.157, -3.81], [-3.079, 3.079, -3.81], [-3.079, 6.157, -3.81], [0.0, 1.539, -2.721], [0.0, 4.618, -2.721], [-6.157, 4.618, -2.721], [-6.157, 7.696, -2.721], [-3.079, 1.539, -2.721], [-3.079, 4.618, -2.721], [-3.079, 7.696, -2.721], [-4.618, 7.696, -1.633], [-7.696, 4.618, -1.633], [-4.618, 1.539, -1.633], [-4.618, 4.618, -1.633], [1.539, 4.618, -1.633], [-1.539, 1.539, -1.633], [-1.539, 4.618, -1.633], [-7.696, 3.079, -0.544], [-7.696, 6.157, -0.544], [-4.618, 3.079, -0.544], [-4.618, 6.157, -0.544], [1.539, 6.157, -0.544], [-1.539, 3.079, -0.544], [-1.539, 6.157, -0.544], [-3.079, 6.157, 0.544], [-6.157, 3.079, 0.544], [0.0, 6.157, 0.544], [-3.079, 3.079, 0.544], [-6.157, 6.157, 0.544], [0.0, 0.0, 0.544], [0.0, 3.079, 0.544], [-3.079, 7.696, 1.633], [-6.157, 4.618, 1.633], [-3.079, 1.539, 1.633], [-3.079, 4.618, 1.633], [-6.157, 7.696, 1.633], [0.0, 1.539, 1.633], [0.0, 4.618, 1.633], [-1.539, 4.618, 2.721], [-4.618, 1.539, 2.721], [1.539, 4.618, 2.721], [-1.539, 1.539, 2.721], [-4.618, 4.618, 2.721], [-4.618, 7.696, 2.721], [-7.696, 4.618, 2.721], [-1.539, 6.157, 3.81], [-4.618, 3.079, 3.81], [1.539, 6.157, 3.81], [-1.539, 3.079, 3.81], [-4.618, 6.157, 3.81], [-7.696, 3.079, 3.81], [1.539, 3.079, 3.81], [-0.002, 3.08, 4.893], [-0.0, 6.155, 4.9], [-6.158, 6.157, 4.896], [0.0, -0.003, 4.898], [-3.08, 3.077, 4.899], [-3.078, 6.153, 4.893], [-6.159, 3.08, 4.898], [-3.084, 7.69, 5.975], [0.002, 1.543, 5.975], [-3.075, 4.618, 5.988], [-3.08, 1.537, 5.989], [-0.007, 4.614, 5.988], [-6.158, 4.623, 5.989], [-6.16, 7.69, 5.99], [-1.556, 7.682, 7.064], [-1.528, 1.546, 7.065], [1.528, 4.608, 7.072], [-4.611, 4.625, 7.07], [-4.612, 7.685, 7.07], [-7.705, 4.628, 7.07], [-1.542, 4.614, 7.092], [-4.625, 3.073, 8.126], [1.539, 6.158, 8.133], [-7.699, 3.079, 8.135], [-1.567, 6.161, 8.176], [-1.518, 3.065, 8.177], [-4.605, 6.156, 8.185], [1.52, 3.078, 8.187], [-3.087, 3.059, 9.185], [-0.003, 6.166, 9.192], [-6.16, 3.085, 9.191], [-6.16, 9.227, 9.196], [-6.159, 6.159, 9.214], [-0.003, 3.078, 9.357], [-3.084, 6.149, 9.354], [-3.078, 7.764, 10.347], [0.002, 4.692, 10.358], [-3.1, 4.527, 10.35], [-0.005, 1.47, 10.356], [-3.088, 1.528, 10.416], [-6.162, 4.613, 10.413], [-6.156, 7.71, 10.417], [-1.558, 4.587, 11.171], [-1.515, 1.686, 11.259], [-1.586, 7.544, 11.259], [-4.566, 7.58, 11.274], [1.5, 4.458, 11.275], [-7.736, 4.751, 11.279], [-4.587, 4.772, 11.274], [0.116, 6.089, 11.482], [-3.251, 3.103, 11.464], [-6.094, 3.02, 11.468], [-0.043, 0.078, 11.479], [-6.148, 6.169, 11.491], [-4.898, 6.291, 13.223], [-7.368, 6.079, 13.228], [-4.736, 2.478, 13.24], [-1.344, 0.68, 13.272], [-0.317, 2.78, 13.334], [-2.681, 6.55, 13.317], [-6.02, 4.309, 13.364], [-6.235, 8.091, 13.38], [-3.975, 8.369, 13.366], [-2.435, 2.61, 13.391], [-8.33, 4.008, 13.385], [-3.683, 4.469, 13.383], [-0.514, 6.736, 13.425], [0.718, 4.86, 13.418], [-1.477, 4.679, 13.459], [-0.41, 5.404, 15.219], [-2.47, 1.292, 15.193], [-1.646, 7.25, 15.183], [-3.901, 7.052, 15.153], [-1.443, 3.353, 15.178], [-3.7, 3.144, 15.15], [-5.95, 2.934, 15.148], [-5.142, 8.875, 15.163], [1.842, 5.591, 15.17], [-2.673, 5.202, 15.18], [-4.929, 4.966, 15.163], [-7.192, 4.759, 15.176], [-0.227, 1.497, 15.196], [-6.177, 6.811, 15.135], [0.807, 3.54, 15.156], [0.764, 4.857, 16.992], [-1.293, 0.749, 16.968], [-0.477, 6.707, 16.991], [-2.738, 6.502, 16.964], [-0.264, 2.802, 16.958], [-2.523, 2.602, 16.969], [-4.789, 2.391, 16.948], [-3.974, 8.346, 16.974], [-6.224, 8.133, 16.987], [-1.504, 4.653, 16.991], [-3.762, 4.444, 16.953], [-6.014, 4.238, 16.99], [-8.276, 4.036, 16.989], [-4.994, 6.286, 16.949], [-7.248, 6.088, 16.95], [-0.412, 5.4, 18.791], [-2.468, 1.284, 18.78], [-1.655, 7.239, 18.776], [-3.914, 7.038, 18.806], [-1.435, 3.344, 18.754], [-3.71, 3.139, 18.729], [-5.977, 2.926, 18.749], [-5.144, 8.885, 18.766], [1.847, 5.602, 18.777], [-2.677, 5.19, 18.754], [-4.941, 4.977, 18.758], [-7.196, 4.776, 18.802], [-0.213, 1.492, 18.812], [-6.168, 6.83, 18.774], [0.819, 3.55, 18.76], [0.752, 4.851, 20.594], [-1.295, 0.75, 20.611], [-0.492, 6.699, 20.593], [-2.749, 6.513, 20.591], [-0.238, 2.795, 20.548], [-2.509, 2.604, 20.536], [-4.806, 2.391, 20.536], [-4.005, 8.346, 20.578], [-6.239, 8.138, 20.614], [-1.51, 4.638, 20.587], [-3.758, 4.46, 20.467], [-6.0, 4.244, 20.605], [-8.252, 4.038, 20.629], [-4.973, 6.286, 20.596], [-7.229, 6.086, 20.584]]}}, {"contact_face": "(10-11)", "contact_strains_percent": [4.3, -1.3], "area_angstrom2": 56.9, "formula": "C66Be94Si60", "electron_barrier_eV": 0.01, "hole_barrier_eV": 2.21, "interface_energy_J_per_m2": 2.08, "k_mesh": [4, 4, 1], "largest_force_eV_per_angstrom": 0.098, "relaxation_settled": true, "thickest_mixed_layer_angstrom": 0.0, "contact_atoms": 94, "contact_atoms_over_3.6_angstrom_from_the_semiconductors": 48, "structure_from_the_learned_potential": {"lattice_angstrom": [[3.079, 6.157, 0.0], [-6.157, 6.157, 0.0], [-2.039, 4.712, 36.327]], "species": ["Be", "Be", "Be", "Be", "Be", "Be", "Be", "Be", "Be", "Be", "Be", "Be", "Be", "Be", "Be", "Be", "Be", "Be", "Be", "Be", "Be", "Be", "Be", "C", "C", "C", "C", "C", "C", "Si", "Si", "Si", "Si", "Si", "Si", "C", "C", "C", "C", "C", "C", "Si", "Si", "Si", "Si", "Si", "Si", "C", "C", "C", "C", "C", "C", "Si", "Si", "Si", "Si", "Si", "Si", "C", "C", "C", "C", "C", "C", "Si", "Si", "Si", "Si", "Si", "Si", "C", "C", "C", "C", "C", "C", "Si", "Si", "Si", "Si", "Si", "Si", "C", "C", "C", "C", "C", "C", "Si", "Si", "Si", "Si", "Si", "Si", "C", "C", "C", "C", "C", "C", "Si", "Si", "Si", "Si", "Si", "Si", "C", "C", "C", "C", "C", "C", "Si", "Si", "Si", "Si", "Si", "Si", "C", "C", "C", "C", "C", "C", "Si", "Si", "Si", "Si", "Si", "Si", "C", "C", "C", "C", "C", "C", "Si", "Si", "Si", "Si", "Si", "Si", "C", "C", "C", "C", "C", "C", "Be", "Be", "Be", "Be", "Be", "Be", "Be", "Be", "Be", "Be", "Be", "Be", "Be", "Be", "Be", "Be", "Be", "Be", "Be", "Be", "Be", "Be", "Be", "Be", "Be", "Be", "Be", "Be", "Be", "Be", "Be", "Be", "Be", "Be", "Be", "Be", "Be", "Be", "Be", "Be", "Be", "Be", "Be", "Be", "Be", "Be", "Be", "Be", "Be", "Be", "Be", "Be", "Be", "Be", "Be", "Be", "Be", "Be", "Be", "Be", "Be", "Be", "Be", "Be", "Be", "Be", "Be", "Be", "Be", "Be", "Be"], "cartesian_positions_angstrom": [[-3.408, 11.572, -14.632], [-2.485, 4.403, -14.622], [-0.351, 8.486, -14.617], [0.567, 1.327, -14.54], [1.665, 3.373, -14.402], [-1.445, 6.4, -14.351], [-0.238, 4.562, -14.349], [-2.214, 9.594, -14.304], [0.904, 6.544, -14.304], [-4.411, 5.658, -14.29], [-3.357, 7.627, -14.249], [-1.349, 2.634, -14.248], [1.493, 4.835, -12.702], [-1.663, 7.886, -12.675], [-1.524, 4.57, -12.604], [-1.545, 10.616, -12.546], [1.584, 7.563, -12.521], [-2.991, 3.02, -12.439], [0.111, 3.039, -12.433], [-3.125, 6.198, -12.418], [-5.933, 6.194, -12.41], [-0.145, 6.209, -12.385], [-3.308, 9.225, -12.365], [-3.051, 4.595, -11.541], [-0.019, 4.63, -11.519], [-3.09, 10.799, -11.512], [-0.04, 1.53, -11.482], [-0.015, 7.712, -11.477], [-3.034, 7.71, -11.473], [-4.618, 7.699, -10.458], [1.536, 4.626, -10.345], [-1.536, 7.704, -10.326], [-1.54, 4.62, -10.321], [-4.618, 4.624, -10.314], [-1.542, 1.548, -10.299], [-4.623, 9.227, -9.297], [-4.611, 6.178, -9.289], [1.528, 6.154, -9.253], [-1.538, 6.158, -9.253], [-1.534, 9.246, -9.25], [-1.542, 3.09, -9.245], [-3.091, 9.238, -8.178], [-6.151, 6.161, -8.177], [0.012, 3.078, -8.172], [-3.084, 6.168, -8.171], [-0.002, 6.153, -8.154], [-3.08, 3.088, -8.15], [-3.08, 10.778, -7.09], [-3.082, 7.703, -7.086], [0.003, 1.54, -7.088], [0.003, 4.614, -7.078], [-0.0, 7.698, -7.079], [-3.082, 4.628, -7.079], [-1.543, 10.778, -5.989], [1.542, 4.62, -5.988], [-1.536, 1.541, -5.989], [-1.542, 7.699, -5.989], [-4.618, 7.698, -5.989], [-1.539, 4.62, -5.988], [-1.54, 3.08, -4.903], [-1.54, 6.159, -4.902], [-1.54, 9.238, -4.903], [-4.619, 6.158, -4.902], [1.54, 3.08, -4.902], [1.54, 6.159, -4.902], [3.079, 6.157, -3.81], [0.0, 3.079, -3.81], [0.0, 6.157, -3.81], [0.0, 9.236, -3.81], [-3.079, 6.157, -3.81], [-3.079, 9.236, -3.81], [0.0, 1.539, -2.721], [0.0, 4.618, -2.721], [0.0, 7.696, -2.721], [-3.079, 4.618, -2.721], [-3.079, 7.696, -2.721], [-3.079, 10.775, -2.721], [-1.539, 10.775, -1.633], [-4.618, 7.696, -1.633], [1.539, 4.618, -1.633], [1.539, 7.696, -1.633], [-1.539, 4.618, -1.633], [-1.539, 7.696, -1.633], [-4.618, 6.157, -0.544], [1.539, 3.079, -0.544], [1.539, 6.157, -0.544], [-1.539, 3.079, -0.544], [-1.539, 6.157, -0.544], [-1.539, 9.236, -0.544], [0.0, 9.236, 0.544], [-3.079, 6.157, 0.544], [-3.079, 9.236, 0.544], [3.079, 6.157, 0.544], [0.0, 3.079, 0.544], [0.0, 6.157, 0.544], [-3.079, 4.618, 1.633], [-3.079, 7.696, 1.633], [-3.079, 10.775, 1.633], [0.0, 1.539, 1.633], [0.0, 4.618, 1.633], [0.0, 7.696, 1.633], [1.539, 7.696, 2.721], [-1.539, 4.618, 2.721], [-1.539, 7.696, 2.721], [-1.539, 10.775, 2.721], [-4.618, 7.696, 2.721], [1.539, 4.618, 2.721], [-1.539, 3.079, 3.81], [-1.539, 6.157, 3.81], [-1.539, 9.236, 3.81], [-4.618, 6.157, 3.81], [1.539, 3.079, 3.81], [1.539, 6.157, 3.81], [3.08, 6.155, 4.895], [0.0, 3.076, 4.898], [-0.001, 6.154, 4.895], [-0.001, 9.233, 4.899], [-3.078, 6.155, 4.895], [-3.077, 9.234, 4.899], [-3.078, 4.62, 5.989], [-3.08, 7.69, 5.991], [-0.004, 4.618, 5.991], [-0.002, 7.688, 5.992], [0.003, 1.534, 5.991], [-3.074, 10.776, 5.993], [1.538, 4.616, 7.065], [-1.537, 1.534, 7.068], [-1.545, 7.679, 7.078], [-4.608, 4.628, 7.08], [-4.614, 7.686, 7.08], [-1.546, 4.615, 7.08], [-1.533, 9.233, 8.142], [1.534, 3.081, 8.16], [-1.539, 3.066, 8.166], [1.545, 6.154, 8.171], [-1.556, 6.139, 8.194], [-4.607, 6.164, 8.201], [-3.068, 9.241, 9.202], [-0.0, 6.138, 9.223], [-0.008, 9.216, 9.232], [-0.001, 3.077, 9.235], [0.0, 0.002, 9.251], [-3.079, 6.156, 9.359], [-3.047, 7.752, 10.352], [-3.111, 4.556, 10.382], [0.022, 4.582, 10.416], [-0.011, 7.667, 10.418], [-3.059, 10.791, 10.423], [-0.026, 1.57, 10.449], [-4.55, 7.647, 11.246], [-1.595, 4.721, 11.249], [-4.592, 4.866, 11.295], [-1.562, 7.481, 11.337], [-1.598, 1.657, 11.342], [1.592, 4.486, 11.391], [-2.9, 9.188, 11.446], [0.14, 6.105, 11.472], [-0.189, 9.29, 11.549], [-0.011, 3.086, 11.558], [2.916, 6.196, 11.569], [-4.137, 8.824, 13.162], [-1.817, 3.543, 13.165], [-4.952, 6.626, 13.207], [-0.977, 5.735, 13.209], [-2.915, 10.793, 13.218], [0.146, 7.73, 13.232], [1.358, 5.883, 13.295], [-1.75, 8.938, 13.311], [-2.856, 6.9, 13.463], [-3.782, 4.788, 13.503], [-0.686, 1.745, 13.513], [0.238, 3.834, 13.594], [-1.204, 7.233, 14.89], [-0.156, 9.248, 14.871], [1.9, 4.148, 14.909], [-2.193, 5.167, 14.893], [2.924, 6.175, 14.885], [0.882, 2.08, 14.922], [-3.107, 8.372, 15.176], [-2.079, 10.383, 15.191], [-0.029, 5.306, 15.19], [-4.132, 6.284, 15.197], [0.993, 7.314, 15.195], [-1.07, 3.197, 15.221], [-1.491, 8.719, 16.621], [-3.542, 4.612, 16.589], [1.587, 5.645, 16.626], [-2.518, 6.676, 16.616], [-0.468, 1.534, 16.611], [0.563, 3.601, 16.617], [-3.412, 9.841, 16.898], [-5.468, 5.752, 16.913], [-0.338, 6.762, 16.904], [-4.451, 7.799, 16.914], [-2.393, 2.668, 16.91], [-1.373, 4.719, 16.916], [-1.808, 10.245, 18.335], [-3.851, 6.131, 18.327], [1.268, 7.159, 18.342], [-2.83, 8.178, 18.328], [-0.774, 3.048, 18.327], [0.246, 5.103, 18.335], [2.427, 5.208, 18.62], [0.369, 1.092, 18.626], [-0.654, 8.28, 18.615], [1.401, 3.159, 18.642], [-2.707, 4.172, 18.616], [-1.676, 6.24, 18.648], [-5.197, 5.549, 20.06], [-4.158, 7.649, 20.032], [-2.122, 2.479, 20.054], [-3.135, 9.7, 20.038], [-1.085, 4.568, 20.019], [-0.062, 6.612, 20.089], [2.119, 6.697, 20.354], [0.041, 2.612, 20.327], [-0.95, 9.778, 20.336], [1.093, 4.674, 20.364], [-3.025, 5.688, 20.32], [-1.986, 7.754, 20.368]]}, "structure_relaxed_in_r2scan": {"lattice_angstrom": [[3.079, 6.157, 0.0], [-6.157, 6.157, 0.0], [-2.045, 4.664, 36.398]], "species": ["Be", "Be", "Be", "Be", "Be", "Be", "Be", "Be", "Be", "Be", "Be", "Be", "Be", "Be", "Be", "Be", "Be", "Be", "Be", "Be", "Be", "Be", "Be", "C", "C", "C", "C", "C", "C", "Si", "Si", "Si", "Si", "Si", "Si", "C", "C", "C", "C", "C", "C", "Si", "Si", "Si", "Si", "Si", "Si", "C", "C", "C", "C", "C", "C", "Si", "Si", "Si", "Si", "Si", "Si", "C", "C", "C", "C", "C", "C", "Si", "Si", "Si", "Si", "Si", "Si", "C", "C", "C", "C", "C", "C", "Si", "Si", "Si", "Si", "Si", "Si", "C", "C", "C", "C", "C", "C", "Si", "Si", "Si", "Si", "Si", "Si", "C", "C", "C", "C", "C", "C", "Si", "Si", "Si", "Si", "Si", "Si", "C", "C", "C", "C", "C", "C", "Si", "Si", "Si", "Si", "Si", "Si", "C", "C", "C", "C", "C", "C", "Si", "Si", "Si", "Si", "Si", "Si", "C", "C", "C", "C", "C", "C", "Si", "Si", "Si", "Si", "Si", "Si", "C", "C", "C", "C", "C", "C", "Be", "Be", "Be", "Be", "Be", "Be", "Be", "Be", "Be", "Be", "Be", "Be", "Be", "Be", "Be", "Be", "Be", "Be", "Be", "Be", "Be", "Be", "Be", "Be", "Be", "Be", "Be", "Be", "Be", "Be", "Be", "Be", "Be", "Be", "Be", "Be", "Be", "Be", "Be", "Be", "Be", "Be", "Be", "Be", "Be", "Be", "Be", "Be", "Be", "Be", "Be", "Be", "Be", "Be", "Be", "Be", "Be", "Be", "Be", "Be", "Be", "Be", "Be", "Be", "Be", "Be", "Be", "Be", "Be", "Be", "Be"], "cartesian_positions_angstrom": [[-3.417, 11.605, -14.622], [-2.507, 4.436, -14.628], [-0.359, 8.525, -14.609], [0.533, 1.352, -14.541], [1.657, 3.362, -14.398], [-1.447, 6.387, -14.326], [-0.236, 4.581, -14.365], [-2.233, 9.623, -14.311], [0.879, 6.579, -14.311], [-4.423, 5.695, -14.28], [-3.358, 7.644, -14.291], [-1.37, 2.67, -14.22], [1.499, 4.826, -12.698], [-1.68, 7.879, -12.676], [-1.528, 4.559, -12.617], [-1.54, 10.631, -12.552], [1.613, 7.568, -12.527], [-2.992, 3.004, -12.439], [0.12, 3.027, -12.428], [-3.108, 6.197, -12.422], [-5.946, 6.188, -12.419], [-0.151, 6.206, -12.396], [-3.312, 9.213, -12.38], [-3.053, 4.584, -11.53], [-0.02, 4.626, -11.509], [-3.083, 10.788, -11.499], [-0.044, 1.518, -11.458], [0.003, 7.7, -11.459], [-3.021, 7.705, -11.454], [-4.613, 7.693, -10.463], [1.541, 4.619, -10.341], [-1.526, 7.696, -10.321], [-1.54, 4.614, -10.319], [-4.619, 4.614, -10.31], [-1.536, 1.54, -10.291], [-4.622, 9.223, -9.291], [-4.608, 6.17, -9.283], [1.532, 6.147, -9.242], [-1.537, 6.15, -9.246], [-1.528, 9.237, -9.241], [-1.54, 3.086, -9.235], [-3.088, 9.233, -8.183], [-6.147, 6.155, -8.18], [0.014, 3.075, -8.174], [-3.084, 6.161, -8.174], [-0.001, 6.148, -8.157], [-3.077, 3.084, -8.151], [-3.078, 10.773, -7.084], [-3.081, 7.698, -7.081], [0.004, 1.536, -7.082], [0.003, 4.611, -7.071], [0.0, 7.694, -7.072], [-3.08, 4.624, -7.071], [-1.541, 10.775, -5.99], [1.543, 4.617, -5.99], [-1.536, 1.537, -5.99], [-1.542, 7.697, -5.989], [-4.618, 7.696, -5.991], [-1.539, 4.617, -5.988], [-1.539, 3.078, -4.898], [-1.539, 6.157, -4.897], [-1.54, 9.236, -4.898], [-4.619, 6.157, -4.898], [1.54, 3.078, -4.898], [1.541, 6.156, -4.898], [3.079, 6.157, -3.81], [0.0, 3.079, -3.81], [0.0, 6.157, -3.81], [0.0, 9.236, -3.81], [-3.079, 6.157, -3.81], [-3.079, 9.236, -3.81], [0.0, 1.539, -2.721], [0.0, 4.618, -2.721], [0.0, 7.696, -2.721], [-3.079, 4.618, -2.721], [-3.079, 7.696, -2.721], [-3.079, 10.775, -2.721], [-1.539, 10.775, -1.633], [-4.618, 7.696, -1.633], [1.539, 4.618, -1.633], [1.539, 7.696, -1.633], [-1.539, 4.618, -1.633], [-1.539, 7.696, -1.633], [-4.618, 6.157, -0.544], [1.539, 3.079, -0.544], [1.539, 6.157, -0.544], [-1.539, 3.079, -0.544], [-1.539, 6.157, -0.544], [-1.539, 9.236, -0.544], [0.0, 9.236, 0.544], [-3.079, 6.157, 0.544], [-3.079, 9.236, 0.544], [3.079, 6.157, 0.544], [0.0, 3.079, 0.544], [0.0, 6.157, 0.544], [-3.079, 4.618, 1.633], [-3.079, 7.696, 1.633], [-3.079, 10.775, 1.633], [0.0, 1.539, 1.633], [0.0, 4.618, 1.633], [0.0, 7.696, 1.633], [1.539, 7.696, 2.721], [-1.539, 4.618, 2.721], [-1.539, 7.696, 2.721], [-1.539, 10.775, 2.721], [-4.618, 7.696, 2.721], [1.539, 4.618, 2.721], [-1.539, 3.079, 3.81], [-1.539, 6.157, 3.81], [-1.539, 9.236, 3.81], [-4.618, 6.157, 3.81], [1.539, 3.079, 3.81], [1.539, 6.157, 3.81], [3.08, 6.158, 4.897], [0.0, 3.08, 4.899], [-0.001, 6.157, 4.897], [-0.002, 9.236, 4.901], [-3.079, 6.158, 4.895], [-3.077, 9.235, 4.901], [-3.079, 4.625, 5.982], [-3.081, 7.691, 5.982], [-0.004, 4.621, 5.985], [-0.001, 7.692, 5.985], [0.003, 1.539, 5.983], [-3.073, 10.779, 5.985], [1.54, 4.623, 7.062], [-1.536, 1.539, 7.068], [-1.546, 7.684, 7.075], [-4.609, 4.634, 7.082], [-4.615, 7.691, 7.079], [-1.548, 4.622, 7.078], [-1.532, 9.235, 8.13], [1.536, 3.088, 8.143], [-1.543, 3.073, 8.153], [1.547, 6.158, 8.159], [-1.555, 6.146, 8.179], [-4.611, 6.172, 8.19], [-3.068, 9.245, 9.19], [-0.001, 6.14, 9.209], [-0.01, 9.224, 9.228], [-0.001, 3.09, 9.219], [0.0, 0.009, 9.251], [-3.08, 6.164, 9.356], [-3.047, 7.764, 10.333], [-3.115, 4.57, 10.352], [0.02, 4.592, 10.392], [-0.006, 7.66, 10.396], [-3.068, 10.787, 10.405], [-0.02, 1.588, 10.421], [-4.55, 7.665, 11.255], [-1.606, 4.718, 11.257], [-4.601, 4.856, 11.301], [-1.554, 7.501, 11.328], [-1.602, 1.674, 11.356], [1.592, 4.501, 11.392], [-2.898, 9.189, 11.434], [0.13, 6.11, 11.455], [-0.183, 9.341, 11.554], [-0.023, 3.094, 11.541], [2.922, 6.241, 11.586], [-4.108, 8.815, 13.157], [-1.79, 3.533, 13.122], [-4.929, 6.641, 13.189], [-0.977, 5.721, 13.202], [-2.899, 10.807, 13.217], [0.154, 7.743, 13.23], [1.356, 5.892, 13.254], [-1.748, 8.955, 13.285], [-2.83, 6.908, 13.475], [-3.754, 4.775, 13.483], [-0.673, 1.71, 13.491], [0.257, 3.821, 13.566], [-1.204, 7.229, 14.886], [-0.159, 9.249, 14.88], [1.902, 4.133, 14.902], [-2.179, 5.161, 14.899], [2.922, 6.177, 14.881], [0.892, 2.074, 14.919], [-3.089, 8.34, 15.188], [-2.068, 10.371, 15.185], [-0.016, 5.271, 15.199], [-4.121, 6.258, 15.194], [0.998, 7.303, 15.192], [-1.057, 3.169, 15.207], [-1.497, 8.718, 16.645], [-3.553, 4.62, 16.629], [1.576, 5.636, 16.639], [-2.518, 6.66, 16.648], [-0.475, 1.541, 16.651], [0.557, 3.581, 16.652], [-3.41, 9.831, 16.919], [-5.468, 5.744, 16.913], [-0.331, 6.747, 16.916], [-4.439, 7.794, 16.911], [-2.39, 2.665, 16.904], [-1.363, 4.715, 16.919], [-1.817, 10.247, 18.368], [-3.863, 6.122, 18.371], [1.26, 7.166, 18.371], [-2.837, 8.165, 18.375], [-0.793, 3.044, 18.375], [0.236, 5.087, 18.379], [2.434, 5.199, 18.645], [0.366, 1.099, 18.643], [-0.65, 8.274, 18.645], [1.391, 3.143, 18.661], [-2.716, 4.164, 18.636], [-1.672, 6.215, 18.656], [-5.211, 5.566, 20.094], [-4.185, 7.65, 20.091], [-2.146, 2.484, 20.094], [-3.143, 9.709, 20.086], [-1.107, 4.567, 20.082], [-0.074, 6.61, 20.138], [2.113, 6.681, 20.414], [0.014, 2.59, 20.391], [-0.955, 9.761, 20.396], [1.095, 4.661, 20.413], [-3.045, 5.68, 20.381], [-2.0, 7.739, 20.414]]}}], "notes_on_the_results": {"notes": ["at electron barriers under 0.02 eV the Fermi level is inside r²SCAN's own conduction band, whose electrons may hold the barrier up", "the search could add or remove atoms at the chemical potentials given, as if from a reservoir, and the interface energy includes what that gained; had the two crystals been their only source, with pure elements left over, the same cells would give 2.33 J/m², or less if those elements reacted in turn"]}, "run_times": ["structure search with the learned potential PET-MAD, 6 runs (180 to 256 atoms): 1,607 to 2,178 s each on 16 vCPUs (AMD EPYC).", "r²SCAN relaxation in our DFT code, 2 runs (220 to 249 atoms): 81 to 144 s each on 16 vCPUs (AMD EPYC).", "r²SCAN single point in our DFT code (249 atoms): 1,513 s on 16 vCPUs (AMD EPYC).", "r²SCAN single point in our DFT code (220 atoms): 98 s on 16 vCPUs (AMD EPYC)."]}